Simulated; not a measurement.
{"formula": "Rb2PuI6", "space_group": "P-1", "property": "orbital make-up of the electronic states", "method": {"name": "r²SCAN+rVV10, with Löwdin's projections of the states", "program": "our DFT code", "known_error": "In our tests on 61 crystals, our DFT code and VASP agreed within 0.05 eV on a centre and 1 point on a share nine times in ten, but another choice of orbitals often changes a share by 10 to 60% of itself, and typically moves a centre by 0.1 eV, or by 0.3 for an early metal's d and 0.7 for a metal's p."}, "notes": ["Our DFT code projects the states on free atoms' orbitals, made orthogonal by Löwdin's method, and our own script averages over energy, so counts and shares are approximate.", "A shell's centre is the mean energy of the middle 80% of its filled states, over all its element's atoms, and its marks are the means around their 10% and 90% points. Its count includes its share of the bonds, so a formally empty shell has one too.", "Energies are from the valence-band top, and states are counted down to −12 eV, or −17 for Rb 4p, Pu 6d and I 5p. A shell may have gaps between its marks, so its centre is a mean and needn't be a level. Weight in a distant band can pull a mark far out, and the centre too.", "In reality the 5f states of Pu are much changed by spin–orbit coupling and by correlation, which are left out, so their figures are only a rough guide.", "The shares of the highest filled and the lowest empty state are means over any states that are degenerate with them. Those within 0.3 eV can differ, since a flatter band nearby can outweigh that state.", "The rest of the states lies in shells that aren't named, such as most elements' outer s, or in no orbital, as between the atoms. Most metals' empty p shells aren't projected on, so their neighbours' counts and shares take in part of that weight.", "The d shell of Pu is wide enough to take in part of the neighbours' states, so its weight in the filled states can be too high.", "These states are calculated without spin–orbit coupling, which would split I 5p and Rb 4p.", "The remaining notes are on the crystal's structure and ground state.", "A partly filled 5f shell has several states in r²SCAN, and a calculation can end in one that is up to 0.1 eV per atom above the lowest, with another gap and another ranking of the magnetic orders. An order of the 5f electrons can distort a crystal far more here than it really does: in our tests it strained a cubic one by 3.5%.", "r²SCAN puts the filled 5f levels of plutonium too high and the empty ones too low, so the real gap may be much wider than r²SCAN's, as it was by 1.5 to 2 eV in our tests of three dioxides.", "r²SCAN+rVV10 can choose the wrong magnetic order, or give one to a crystal that really has none."], "caution": "The crystal's structure or ground state is in some doubt; see the notes after the results.", "structure": {"cell": {"a": 7.984, "b": 8.072, "c": 8.249, "alpha": 117.73, "beta": 118.81, "gamma": 90.2}, "sites": [["Rb", "2i", 0.2557, 0.7472, 0.5002], ["Pu", "1a", 0, 0, 0], ["I", "2i", 0.2007, 0.3164, 0.0064], ["I", "2i", 0.2336, 0.2498, 0.4919], ["I", "2i", 0.3176, 0.8047, 0.0104]], "relaxed_in": "r²SCAN+rVV10", "starting_structure": "a calculated one, made by putting other elements into a structure from the Materials Project or the Crystallography Open Database and relaxing it with the learned potential PET-OMat"}, "values": {"filled_shells": {"Rb 4p": {"electrons_per_atom": 6.0, "centre_eV": -10.16, "lower_mark_eV": -10.2, "upper_mark_eV": -10.1}, "Pu 6d": {"electrons_per_atom": 2.5, "centre_eV": null, "lower_mark_eV": null, "upper_mark_eV": -1.2}, "Pu 5f": {"electrons_per_atom": 5.1, "centre_eV": -1.24, "lower_mark_eV": -1.9, "upper_mark_eV": -0.3}, "I 5p": {"electrons_per_atom": 5.3, "centre_eV": -1.33, "lower_mark_eV": -2.4, "upper_mark_eV": -0.3}}, "shares_within_0.3_eV_of_the_valence_band_top_percent": {"I 5p": 81, "Pu 5f": 17, "the rest": 1}, "shares_within_0.3_eV_of_the_conduction_band_bottom_percent": {"Pu 5f": 79, "I 5p": 20, "the rest": 1}, "shares_of_the_highest_filled_state_percent": {"I 5p": 57, "Pu 5f": 42, "the rest": 1}, "shares_of_the_lowest_empty_state_percent": {"Pu 5f": 90, "I 5p": 9, "the rest": 1}}, "ground_state": {"method": "r²SCAN+rVV10", "program": "our DFT code", "energy_above_hull_meV_per_atom": 13, "magnetic_order": "antiferromagnetic"}, "notes_on_the_results": {"notes": ["Part of Pu 6d lies far down, among the s bands, which pull its lower mark down to −11.5 eV, and can pull its centre too, which comes out at −3.50 eV, so neither is given as a value.", "The highest energy at which Rb 4p holds most of the states is −10.06 eV, and the next band begins 6.80 eV above that.", "The remaining notes are on the crystal's structure and ground state.", "The crystal's relaxation began in space group R-3 with 9 atoms in the primitive cell, and didn't keep that symmetry.", "Another structure of this formula, one from Alexandria in space group P2_1/c, lies 6 meV per atom below the crystal.", "The ground state's moments on plutonium are the spins alone, without the orbital moments that spin–orbit coupling brings. The real moments on plutonium, and their order, may be quite different, or they may vanish.", "The ground state's band edges weren't searched for again with spin–orbit coupling, so its gap with that may be too wide."]}, "run_times": {"this_property": ["Our DFT code, r²SCAN+rVV10 single point with density of states (18 atoms, 60 k-points, 320-point k-mesh for the density of states, spin-polarised): 11 min on 16 vCPUs (Intel Xeon)."]}}